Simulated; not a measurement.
{"formula": "RbK2Rh3F12", "space_group": "R-3m", "property": "refractive index and optical absorption", "method": {"name": "r²SCAN by independent particles, moved to HSE06's gap, without excitons, local fields, phonons or spin–orbit coupling", "program": "dft"}, "notes": ["If this gap lies between the filled and the empty d levels of Rh, excitations within that shell can absorb light far below it.", "The onsets share the error of HSE06's gap. In our tests on 13 compounds of Ru, Rh or Os without moments, to which it gave under 2.3 eV, HSE06's gap was always wider than the measured one, by 0.35 eV on average.", "Coordinates of k are in the reciprocal axes of the conventional cell.", "The remaining notes are on the crystal's structure and ground state.", "In our tests on compounds of Rh, Ir, Pd, Pt or Au with oxygen or a halogen, the gap in r²SCAN was typically 30 to 50% narrower than HSE06's, which may itself be too wide."], "caution": "Some of these results are doubtful; see the notes after them.", "structure": {"cell": {"a": 7.332, "c": 18.406}, "sites": [["Rb", "3a", 0, 0, 0], ["K", "6c", 0, 0, 0.3737], ["Rh", "9d", 0.5, 0, 0.5], ["F", "18h", 0.1357, 0.8643, 0.1435], ["F", "18h", 0.1359, 0.8641, 0.7292]], "relaxed_in": "r²SCAN", "starting_structure": "a calculated one from the Alexandria database"}, "values": {"refractive_index_at_long_wavelengths": 1.66, "electronic_permittivity": 2.76, "refractive_index_at_589_nm": 1.71, "refractive_index_at_589_nm_by_polarisation": {"across c": 1.74, "along c": 1.64}, "birefringence_at_long_wavelengths": 0.06, "birefringence_at_589_nm": 0.1, "abbe_number": 16, "onset_of_direct_absorption_at_1_per_μm_eV": 3.4, "onset_above_band_gap_eV": 0.07, "onset_of_direct_absorption_at_10_per_μm_eV": 3.59, "direct_absorption_at_589_nm_per_μm": 0, "efficiency_of_an_ideal_solar_cell_0.5_μm_thick_by_direct_absorption_percent": 1.7}, "ground_state": {"method": "r²SCAN", "program": "dft", "energy_above_hull_meV_per_atom": 26, "magnetic_order": "none"}, "notes_on_the_results": {"notes": ["The shift to HSE06's gap, of 1.83 eV, is probably set by d or f levels. It would then be false for the other transitions, and this spectrum far from the real one.", "Every transition is moved up by 1.83 eV, which makes the least direct gap 3.34 eV, as in HSE06. That is also its band gap, to within 0.02 eV.", "The transition across r²SCAN's least direct gap, at the zone-boundary point k = (0, 0, 1.5), is forbidden or nearly so: its Kane energy 2|p|²/m is under 0.01 eV. No transition at that point up to 3.0 eV higher has a mean Kane energy of 1 eV.", "Some polarisation reaches 1 per μm at 3.39 eV, and at 4.55 eV all of them do, a spread of 1.16 eV. By axis, it is first reached at 3.39 eV across c and 4.55 eV along c.", "Up to 10 eV, the mean ε₂, smoothed by 0.1 eV, has 7 peaks, of which the lowest in energy and the most prominent are 0.88 at 3.6 eV, 2.1 at 4.2 eV, 4.9 at 8.5 eV and 2.6 at 9.2 eV.", "The shift exceeds the gap that it corrects, so the strength of the absorption near the edge is uncertain.", "Spin–orbit coupling, which is left out, narrows the least direct gap by 0.16 eV, and may move the onsets by as much."], "on_the_method": {"known_error": "In our test on pyrite, in which so large a shift was set by d levels, this method put the edge of absorption over 1 eV too high."}}, "run_times": {"this_property": ["HSE06 single point (18 atoms, 4×4×4 k-mesh): 27 s on 16 vCPUs (Intel Xeon).", "r²SCAN single point with independent-particle optics (18 atoms, 4×4×4 k-mesh, 155 bands, k·p interpolation between the k-points): 64 s on 4 vCPUs (Intel Xeon).", "r²SCAN single point with independent-particle optics (18 atoms, 4×4×4 k-mesh, 1 k-point for the optics, 42 empty bands): 27 s on 4 vCPUs (Intel Xeon).", "Together these used 13 vCPU-minutes."]}}